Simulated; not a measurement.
{"formula": "GaSb", "space_group": "F-43m", "property": "the elastic constants, and the bulk, shear and Young's moduli, in a hybrid", "method": {"name": "small strains in a hybrid, starting from the crystal as relaxed in HSEsol", "program": "dft", "run_in": "HSEsol", "as_run": ["The DFT code strained the relaxed crystal in HSEsol. Its stresses are corrected for a coarse k-mesh by runs of r²SCAN."], "in_general": "The crystal is strained slightly along each independent direction, in the hybrid that relaxed it and its own magnetic order. Each cell's atoms are relaxed on a coarse k-mesh, and r²SCAN's change of stress on a fine one corrects for that, except in a magnetic or correlated insulator, or where a strain nearly closes r²SCAN's gap. The moduli are Hill's means at 0 K. The DFT code relaxes the crystal and each strained cell's atoms, and gives the stresses. Our own scripts combine them and fit the constants."}, "notes": ["The DFT code strained the relaxed crystal in HSEsol. Its stresses are corrected for a coarse k-mesh by runs of r²SCAN."], "values": {"bulk_modulus_in_GPa": 58, "shear_modulus_in_GPa": 37, "Young's_modulus_in_GPa": 92}, "structure": {"cell": {"a": 6.079}, "sites": [["Ga", "4a", 0, 0, 0], ["Sb", "4c", 0.25, 0.25, 0.25]], "relaxed_in": "HSEsol", "starting_structure": "a calculated one from the Materials Project"}, "notes_on_the_results": {"notes": ["Elastic constants in GPa (atoms relaxed under strains of about 1%): C₁₁ = 92.7, C₁₂ = 40.7, C₄₄ = 47.2.", "A polycrystal, by Hill's mean: bulk modulus 58.0 GPa, shear modulus 37.1 GPa, Young's modulus 91.8 GPa, Poisson's ratio 0.24.", "Held at the hybrid's lattice and not its own, and with its atoms relaxed, r²SCAN gives a bulk modulus of 60.3 GPa and a shear modulus of 35.7 GPa."]}, "run_times": {"this_calculation": ["r²SCAN relaxation in a fixed cell for the elastic constants, 3 runs (2 atoms, 1,024 k-points): from 7 s (1 step) to 26 s (3 steps) on 4 vCPUs (AMD EPYC), summing to 59 s.", "HSEsol relaxation in a fixed cell for the elastic constants, 2 runs (2 atoms, 5×5×5 k-mesh, 3 steps): 43 to 46 s each on 16 vCPUs (AMD EPYC).", "r²SCAN single point for the elastic constants, 4 runs (2 atoms): from 1 s (5×5×5 k-mesh) to 4 s (1,024 k-points) on 4 vCPUs (AMD EPYC), summing to 10 s.", "Together these used 28 vCPU-minutes."]}}